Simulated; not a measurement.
{"formula": "Li2TcI6", "space_group": "R-3", "property": "one free layer's structure and bands, and the energy to peel it off the crystal", "method": {"name": "r²SCAN+rVV10, with HSE06 for the gap that is marked so", "program": "dft", "known_error": "Layers with moments or a Hubbard U are all but untested against measurement, and in our tests of r²SCAN+rVV10 on others its exfoliation energies lay within the wide scatter of measurements for three crystals and 35% under the one measurement for a fourth, the gaps of 11 monolayers were on average a fifth narrower than tunnelling spectra give on a substrate (which itself narrows them), and the ionisation energies of three dichalcogenides were within 0.15 eV of the usual values on a substrate, so that with the narrow gaps their affinities came out 0.4 to 0.6 eV too large, while wide-gap BN's ionisation energy was 1.5 eV too small. Those tests were all without HSE06."}, "notes": ["The gap is called direct or indirect in the zone of the layer's magnetic cell.", "The layer's other figures leave out spin–orbit coupling.", "The free layer keeps the order of spins that it has within the crystal, and no other was tried.", "The shortest contact between the crystal's layers is I–I.", "The layer was relaxed with about 14 Å of vacuum between its images, keeping its symmetry, and wasn't tested for distortions or unstable vibrations. Its cell is converged to about 0.3% by its stress, with any steps made between relaxations in fixed cells.", "The space group and the ground state are the bulk crystal's, as are the sizes of the errors in the later notes, though their warnings about the method hold for the layer too.", "The remaining notes are on the crystal's structure and ground state.", "Without a U, the gap in r²SCAN+rVV10 of a compound with moments on an open d shell can be several times too narrow.", "With spin–orbit coupling a gap in r²SCAN+rVV10 is usually too narrow, so it needn't be nearer the real one than the gap without.", "r²SCAN+rVV10 can choose the wrong magnetic order, or give one to a crystal that really has none."], "caution": "Some of these results are doubtful; see the notes after them.", "structure": {"free_layer": {"layer_group_in_its_standard_setting": "p-31m", "cell": {"a": 7.109, "b": 12.303, "gamma": 90.0}, "columns": ["element", "x", "y", "height_Å", "moment_within_its_sphere_μB"], "atoms": [["Li", 0.0, 0.3337, 0.0, 0.01], ["Li", 0.0, 0.6663, 0.0, 0.01], ["Li", 0.5, 0.1663, 0.0, -0.01], ["Li", 0.5, 0.8337, 0.0, -0.01], ["Tc", 0.0, 0.0, 0.0, -2.37], ["Tc", 0.5, 0.5, 0.0, 2.37], ["I", 0.1871, 0.5, -1.616, 0.02], ["I", 0.6871, 0.0, -1.616, -0.02], ["I", 0.1563, 0.1565, -1.613, -0.01], ["I", 0.1563, 0.8435, -1.613, -0.01], ["I", 0.6563, 0.3435, -1.613, 0.01], ["I", 0.6563, 0.6565, -1.613, 0.01], ["I", 0.3437, 0.3435, 1.613, 0.01], ["I", 0.3437, 0.6565, 1.613, 0.01], ["I", 0.8437, 0.1565, 1.613, -0.01], ["I", 0.8437, 0.8435, 1.613, -0.01], ["I", 0.3129, 0.0, 1.616, -0.02], ["I", 0.8129, 0.5, 1.616, 0.02]], "relaxed_in": "r²SCAN+rVV10"}, "bulk_crystal": {"cell": {"a": 7.106, "c": 19.9}, "sites": [["Li", "6c", 0, 0, 0.3315], ["Tc", "3a", 0, 0, 0], ["I", "18f", 0.0051, 0.3158, 0.0809]], "relaxed_in": "r²SCAN+rVV10", "starting_structure": "a calculated one, made by putting other elements into a structure from the Materials Project or the Crystallography Open Database and relaxing it with the learned potential PET-OMat"}}, "values": {"exfoliation_energy_meV_per_Å2": 13.8, "exfoliation_energy_meV_per_atom": 67, "layer_band_gap_eV": 1.34, "layer_gap_is_direct": null, "layer_least_direct_gap_eV": 1.35, "layer_least_direct_gap_at": "Γ", "layer_band_gap_hse06_eV": 1.98, "layer_band_gap_with_spin_orbit_eV": 0.98, "layer_ionisation_energy_eV": 6.45, "layer_electron_affinity_eV": 5.11, "layer_magnetic_order": "antiferromagnetic", "layer_thickness_between_outermost_nuclei_Å": 3.23, "layer_strain_when_freed_percent": 0.0, "layer_spacing_in_the_crystal_Å": 6.63, "shortest_contact_between_layers_Å": 4.11}, "ground_state": {"method": "r²SCAN+rVV10", "program": "dft", "energy_above_hull_meV_per_atom": 0, "magnetic_order": "antiferromagnetic"}, "notes_on_the_results": {"notes": ["The layer's gap comes out indirect, with its valence top at Γ and its conduction bottom at S, but by under 0.1 eV, too little for the method to settle.", "In HSE06, by the DFT code, at the same positions and without spin–orbit coupling, the layer's gap is 1.98 eV. The crystal's gap in HSE06 is 1.78 eV.", "In the DFT code's r²SCAN+rVV10, the layer's gap is 0.98 eV with spin–orbit coupling and 1.34 eV without. The run with the coupling was started with the spins along the layer's normal.", "The cell given is the layer's magnetic one, with 2 times the area of its chemical cell."]}, "run_times": {"this_property": ["r²SCAN+rVV10 single point, 11 runs (18 atoms, spin-polarised): from 15 s (32 k-points) to 25 s (8 k-points, cell with vacuum) on 16 vCPUs, summing to 3.5 min.", "r²SCAN+rVV10 relaxation in a fixed cell (18 atoms, 8 k-points, spin-polarised, cell with vacuum, 4 steps): 22 s on 16 vCPUs (AMD EPYC).", "r²SCAN+rVV10 single point with band energies, 5 runs (18 atoms, spin-polarised, cell with vacuum): from 39 s (6 k-points, bands at 11 k-points) to 88 s (8 k-points, bands at 32 k-points) on 16 vCPUs (AMD EPYC), summing to 5.2 min.", "HSE06 single point with band energies, 2 runs (18 atoms, bands at 3 k-points, spin-polarised): 79 s (18 k-points) and 1.9 min (4 k-points, cell with vacuum) on 32 vCPUs.", "r²SCAN+rVV10+SOC single point with band energies, 2 runs (18 atoms, 6 k-points, cell with vacuum): 67 s (bands at 11 k-points) and 77 s (with a search for the band edges over many further k-points) on 16 vCPUs (AMD EPYC).", "Together these used 4.8 vCPU-hours."]}}